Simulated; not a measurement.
{"formula": "NiHg4", "space_group": "Im-3m", "property": "Seebeck coefficient against doping and temperature", "of": {"carriers": "holes"}, "method": {"name": "Boltzmann equation at a constant relaxation time, on HSE06's bands with spin–orbit coupling, as our own script fitted them to its levels and r²SCAN's", "program": "The DFT code and BoltzTraP2 26.3.1", "known_error": "In our tests on five undoped semimetals at 300 K, it had the wrong sign in two, and missed the measured coefficients by 8 to 79 μV/K, while it gave another, Fe₂VAl, a false gap of about 1 eV. In later tests with the DFT code on ScAs and WSi₂, whose bands overlap by over 1 eV, it had the right signs, and missed their small coefficients by up to 7 μV/K. Our only test on a doped crystal whose bands overlap by over 0.1 eV in r²SCAN was Cu₃SbSe₄, which is really a semiconductor, and there it missed measured coefficients by up to 370 μV/K."}, "notes": ["Each mass is that of one parabolic band with as many holes and the same conductivity or Seebeck coefficient. Those are of the holes alone, and count the undoped crystal's own among them.", "While one sign of carrier conducts, the coefficient depends on how the relaxation time changes with energy, and not on its length. The second set of values has scattering in proportion to the density of states, which in doped crystals missed measurements by more, nearly always falling short, and sometimes had the wrong sign. Among undoped semimetals it had the measured sign in CoSi, NbP, NbAs, TaAs and ScAs, but on r²SCAN's bands not in Fe₂VAl.", "Doping only moves the Fermi level in the static crystal's bands, which is crude at 10²¹ per cm³. Phonon drag and polarons are left out, and whether the crystal can be so doped or so heated isn't calculated."], "caution": "Some of these results are doubtful; see the notes after them.", "values": {"seebeck_coefficient_microvolt_per_K": null}, "structure": {"cell": {"a": 6.075}, "sites": [["Ni", "2a", 0, 0, 0], ["Hg", "8c", 0.25, 0.25, 0.25]], "relaxed_in": "r²SCAN", "starting_structure": "a calculated one from the Materials Project"}, "ground_state": {"method": "r²SCAN", "program": "dft", "energy_above_hull_meV_per_atom": 0, "magnetic_order": "none"}, "notes_on_the_results": {"notes": ["The interpolation misses further points by about 13 meV, which is more than our check allows. So the figures are only a guide, and aren't counted as this crystal's values.", "The bands are r²SCAN's, corrected by a fit to HSE06's own levels at 48 k-points. Near the edges the fit misses a point that is left out of it by about 5 meV, on average.", "The bands have an overlap of 1.49 eV, against an overlap of 0.95 eV in r²SCAN with spin–orbit coupling. A narrow gap or an overlap can change much with the method, and these results with it. HSE06 was made self-consistent on a thin k-mesh, which can widen a narrow gap by about 0.05 eV.", "Within 0.3 eV of their top, the valence bands have maxima at Γ (one valley) and at N (6 valleys, 0.28 eV lower). Valleys with a barrier of under 15 meV between them count as one.", "BoltzTraP2 interpolated the bands from 609 k-points that symmetry leaves distinct, and misses further points in and around the overlap by about 13 meV.", "If the real crystal has a gap, even HSE06 may leave it too narrow or closed, since the structure was relaxed without one, which can move the bonds that set it.", "The undoped crystal's own electrons and holes change the coefficient by 10 μV/K or more up to 10²¹ per cm³ at 300 K, up to 10²¹ at 600 K and up to 10²¹ at 900 K, and the second set's often at heavier doping and lower temperature too. Those values hang on the overlap, and on giving electrons and holes the same relaxation time.", "The undoped values hang on the overlap, and the coefficient above all on the assumption that electrons and holes have the same relaxation time. At 300, 600 and 900 K the two sets disagree even in its sign, so the bands alone don't settle it.", "The highest power factor is sought among the dopings of 10¹⁷ to 10²¹ per cm³ that give the coefficient the carriers' own sign, and leave the Fermi level within 0.5 eV of the overlap. At 300, 600 and 900 K it is still rising at one of those limits. At 300, 600 and 900 K its coefficient is under 100 μV/K in size, so the carriers' own conduction of heat would leave a poor thermoelectric."]}, "run_times": {"this_property": ["r²SCAN+SOC single point with band energies, 3 runs (5 atoms, 8×8×8 k-mesh): from 20 s (bands at 7 k-points) to 28 s (bands at 27 k-points) on 4 vCPUs (Intel Xeon), summing to 73 s.", "r²SCAN+SOC single point with band energies, 6 runs (5 atoms, 8×8×8 k-mesh): from 8 s (bands at 46 k-points) to 31 s (bands at 126 k-points) on 16 vCPUs (Intel Xeon), summing to 2.1 min.", "Gaussian-process model of a hybrid's correction to the bands, 3 runs: 2 s each on 4 vCPUs (AMD EPYC), summing to 6 s.", "HSE06+SOC single point with band energies, 2 runs (5 atoms, 32 k-points, light settings): 58 s (bands at 18 k-points) and 98 s (bands at 23 k-points) on 16 vCPUs (Intel Xeon).", "BoltzTraP2, band interpolation and Boltzmann transport (5 atoms, 12 bands, 609 irreducible k-points): 20 s on 4 vCPUs (AMD EPYC).", "BoltzTraP2, band interpolation and search for valleys (5 atoms, 12 bands, 609 irreducible k-points): 14 s on 4 vCPUs (AMD EPYC).", "Together these used 84 vCPU-minutes."]}}